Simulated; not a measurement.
{"formula": "BN", "space_group": "R3m", "property": "large polarons", "method": {"name": "r²SCAN+rVV10, by Fröhlich's model and Feynman's solution of it, from the band masses, the Born charges and the vibrations at Γ, with the response to a field in r²SCAN", "program": "dft", "known_error": "In our tests on six simple semiconductors and halides, the electrons' coupling lay within 20% of the value that follows from measurements in five (listed by Devreese, arXiv:cond-mat/0004497) and was half of it in CuCl (whose measured phonon we took from memory), and holes, edges of d or f bands and compounds of Pb, Bi or Po weren't tested."}, "notes": ["Masses are in electron masses, at the polar phonons' energy from each band edge, and α is the Fröhlich coupling. The model leaves out short-range forces, which can trap a carrier whatever its α.", "Here k is in the reciprocal vectors of the cell that is given.", "The remaining notes are on the crystal's structure and ground state.", "The gap in r²SCAN+rVV10 is typically 20 to 30% too narrow, by our tests."], "caution": "Some of these results are doubtful; see the notes after them.", "structure": {"cell": {"a": 2.5, "c": 9.759}, "sites": [["B", "3a", 0, 0, 0], ["N", "3a", 0, 0, 0.333]], "relaxed_in": "r²SCAN+rVV10", "starting_structure": "a calculated one from the Materials Project"}, "values": {"electron_frohlich_coupling": 0.459, "electron_polaron_binding_meV": 82, "electron_polaron_mass_m_e": 0.56, "hole_frohlich_coupling": 0.64, "hole_polaron_binding_meV": 110, "hole_polaron_mass_m_e": 1.1, "mean_longitudinal_polar_phonon_meV": 178}, "ground_state": {"method": "r²SCAN+rVV10", "program": "dft", "energy_above_hull_meV_per_atom": 0, "magnetic_order": "none"}, "notes_on_the_results": {"notes": ["ε∞ is 3.89 and ε₀ is 5.24, and 1/ε∞ − 1/ε₀, as a mean over directions, is 0.0644. The longitudinal polar modes that screen most lie between 101 and 201 meV.", "Electrons, at the zone-boundary point k = (0, 0.5, 1): the conductivity mass is 0.51, and α uses ⟨√m⟩² = 0.65. Summed over the polar modes, α is 0.46, and with a mean phonon of 177 meV the length √(ħ/2mω) is 5.7 Å. That is only a few atomic spacings, so the model's values are rough. The polaron is bound by 81.9 meV, and its mass is 0.56. With the band's anisotropy, the coupling is taken to add to the polaron's mass as α = 0.60 would in a round band. By direction and band, the masses run from about 0.23 to 2.2 or more, so one mass stands for them only roughly.", "Holes, at a point near k = (0.31, 0.31, 0): the conductivity mass is 0.94, and α uses ⟨√m⟩² = 1.2. Summed over the polar modes, α is 0.64, and with a mean phonon of 170 meV the length √(ħ/2mω) is 4.3 Å. That is only a few atomic spacings, so the model's values are rough. The polaron is bound by 110 meV, and its mass is 1.1. With the band's anisotropy, the coupling is taken to add to the polaron's mass as α = 0.81 would in a round band. By direction and band, the masses run from about 0.64 to 9.0 or more, so one mass stands for them only roughly."]}, "run_times": {"this_property": ["r²SCAN+rVV10 finite-difference Γ-point phonons with their ground state (2 atoms, 675 k-points): 6 s on 4 vCPUs (AMD EPYC).", "r²SCAN DFPT permittivity and Born charges with their ground state (2 atoms, 675 k-points, further k-points of its own for the field's response): 6 s on 4 vCPUs (AMD EPYC).", "r²SCAN+rVV10 single point with band energies, 3 runs (2 atoms, 675 k-points): from 3 s (bands at 98 k-points) to 4 s (bands at 15 k-points) on 4 vCPUs (AMD EPYC), summing to 11 s.", "Together these used 92 vCPU-seconds."]}}